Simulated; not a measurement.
{"formula": "K5NaO2Br2", "space_group": "Amm2", "property": "effective masses", "method": {"name": "r²SCAN+rVV10 without spin–orbit coupling or phonons, as the bare bands' conductivity masses, averaged over each edge's carriers at 300 K", "program": "The DFT code and BoltzTraP2 26.3.1", "known_error": "In our tests against HSE06 with spin–orbit coupling, r²SCAN's mean masses were 8% off for the electrons of 12 semiconductors and 13% off for the holes of nine, which were mostly too light."}, "notes": ["A carrier's mass is the harmonic mean over directions.", "The distance to the next band is the least at one k-point, among the states within 0.1 eV of the edge.", "The remaining notes are on the crystal's structure and ground state.", "The gap in r²SCAN+rVV10 is typically 20 to 30% too narrow, by our tests."], "values": {"electron_mass_mₑ": 0.4, "electron_masses_by_direction_mₑ": {"along a": 0.39, "along c": 0.4, "along b": 0.4}, "electron_density_of_states_mass_mₑ": 0.39, "effective_density_of_conduction_states_at_300_K_per_cm3": 6e+18, "conduction_bottom_at": "Γ", "distance_to_the_next_conduction_band_eV": 1.61, "hole_mass_mₑ": 2.2, "hole_masses_by_direction_mₑ": {"along a": 1.2, "along c": 2.1, "along b": 44}, "hole_density_of_states_mass_mₑ": 6.4, "effective_density_of_valence_states_at_300_K_per_cm3": 4.1e+20, "valence_top_at": "Γ", "distance_to_the_next_valence_band_eV": 0.0}, "structure": {"cell": {"a": 5.208, "b": 9.54, "c": 10.368}, "sites": [["K", "2a", 0, 0, 0], ["K", "4d", 0, 0.2315, 0.2644], ["K", "4e", 0.5, 0.2331, 0.5102], ["Na", "2a", 0, 0, 0.5403], ["O", "4d", 0, 0.2286, 0.5153], ["Br", "2b", 0.5, 0, 0.2378], ["Br", "2b", 0.5, 0, 0.7739]], "relaxed_in": "r²SCAN+rVV10", "starting_structure": "a calculated one, made by putting other elements into a structure from the Materials Project or the Crystallography Open Database and relaxing it with the learned potential PET-OMat"}, "ground_state": {"method": "r²SCAN+rVV10", "program": "dft", "energy_above_hull_meV_per_atom": 13, "magnetic_order": "none"}, "run_times": {"this_property": ["r²SCAN+rVV10 single point with band energies, 2 runs (10 atoms, 48 k-points): 17 s (bands at 45 k-points) and 24 s (bands at 40 k-points) on 4 vCPUs (Intel Xeon).", "r²SCAN+rVV10 single point with band energies, 4 runs (10 atoms, 48 k-points): from 22 s (bands at 258 k-points) to 37 s (bands at 320 k-points) on 16 vCPUs (Intel Xeon), summing to 1.9 min.", "BoltzTraP2, band interpolation and Boltzmann transport (10 atoms, 6 bands, 575 irreducible k-points): 19 s on 4 vCPUs (AMD EPYC).", "Together these used 35 vCPU-minutes."]}}